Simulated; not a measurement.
{"formula": "NbWB3", "space_group": "Cmcm", "property": "orbital make-up of the electronic states", "method": {"name": "r²SCAN, with Löwdin's projections of the states", "program": "our DFT code", "known_error": "In our tests on 61 crystals, our DFT code and VASP agreed within 0.05 eV on a centre and 1 point on a share nine times in ten, but another choice of orbitals often changes a share by 10 to 60% of itself, and typically moves a centre by 0.1 eV, or by 0.3 for an early metal's d and 0.7 for a metal's p."}, "notes": ["Our DFT code projects the states on free atoms' orbitals, made orthogonal by Löwdin's method, and our own script averages over energy, so counts and shares are approximate.", "A shell's centre is the mean energy of the middle 80% of its filled states, over all its element's atoms, and its marks are the means around their 10% and 90% points. Its count includes its share of the bonds, so a formally empty shell has one too.", "Energies are from the Fermi level, and states are counted down to −17 eV. A shell may have gaps between its marks, so its centre is a mean and needn't be a level. Weight in a distant band can pull a mark far out, and the centre too.", "Densities of states are of both spins, and are converged to about 5%, except beside narrow peaks and in dips. Those at the Fermi level are averaged over about 0.1 eV, so beside a steep edge they take in its tail.", "The rest of the states lies in shells that aren't named, such as most elements' outer s, or in no orbital, as between the atoms. Most metals' empty p shells aren't projected on, so their neighbours' counts and shares take in part of that weight.", "These states are calculated without spin–orbit coupling, which would split W 5d."], "structure": {"cell": {"a": 3.247, "b": 19.192, "c": 3.101}, "sites": [["Nb", "4c", 0, 0.0713, 0.25], ["W", "4c", 0, 0.7976, 0.25], ["B", "4c", 0, 0.3819, 0.25], ["B", "4c", 0, 0.4768, 0.25], ["B", "4c", 0, 0.6701, 0.25]], "relaxed_in": "r²SCAN", "starting_structure": "a calculated one, made by putting other elements into a structure from the Materials Project or the Crystallography Open Database and relaxing it with the learned potential PET-OMat"}, "values": {"filled_shells": {"Nb 4d": {"electrons_per_atom": 4.1, "centre_eV": -4.63, "lower_mark_eV": -10.2, "upper_mark_eV": -0.9}, "W 5d": {"electrons_per_atom": 4.9, "centre_eV": -4.28, "lower_mark_eV": -8.5, "upper_mark_eV": -0.9}, "B 2p": {"electrons_per_atom": 2.5, "centre_eV": -6.17, "lower_mark_eV": -10.6, "upper_mark_eV": -3.2}}, "states_at_the_fermi_level_per_eV_per_atom": 0.31, "mean_states_per_eV_per_atom_in_ranges_from_the_fermi_level": {"−1.5 to 0 eV": 0.25, "−0.3 to 0 eV": 0.27, "0 to 0.3 eV": 0.31, "0 to 1.5 eV": 0.42}, "shares_at_the_fermi_level_percent": {"W 5d": 45, "Nb 4d": 35, "B 2p": 16, "the rest": 4}, "states_at_the_fermi_level_per_eV_per_atom_of_its_element": {"Nb 4d": 0.54, "W 5d": 0.69, "B 2p": 0.08}}, "ground_state": {"method": "r²SCAN", "program": "our DFT code", "energy_above_hull_meV_per_atom": 0, "magnetic_order": "none"}, "notes_on_the_results": {"notes": ["Within 1.5 eV of the Fermi level the density of states, per eV and atom and averaged over about 0.1 eV, is highest (0.53) at +1.10 eV. Within 1.5 eV of the Fermi level it is lowest (0.16) at the lower end of that range."]}, "run_times": {"this_property": ["Our DFT code, r²SCAN single point with density of states (10 atoms, 11×11×11 k-mesh, 8,400-point k-mesh for the density of states): 37 s on 16 vCPUs (AMD EPYC)."]}}